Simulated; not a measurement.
{"formula": "LiCa4B3N6", "space_group": "Im-3m", "property": "infrared spectrum", "method": {"name": "r²SCAN, from the harmonic vibrations at Γ and the Born charges", "program": "dft", "known_error": "In our tests of r²SCAN on 200 measured infrared and Raman lines of 41 crystals, half of the frequencies were within 1.6% and nine in ten within 7%, soft ones worst, but no intensity was compared with a measurement."}, "notes": ["Only a few kinds of bond are examined in naming a mode's motion, so it may also stretch others.", "The lines are at their harmonic, transverse frequencies. Stability away from Γ wasn't calculated. Intensities are areas, averaged over directions and for a mole of the formula as it's written. A relative one has the largest as 100, and is null where symmetry forbids the line. Only the main shares of the kinetic energy are given.", "The remaining notes are on the crystal's structure and ground state.", "The gap in r²SCAN is typically 20 to 30% too narrow, by our tests."], "values": {"infrared_active_lines": 6, "strongest_line_cm-1": 1762, "its_intensity_km_per_mol": 4864, "total_intensity_km_per_mol": 10956, "highest_polar_longitudinal_frequency_cm-1": 1795, "lines": [{"frequency_cm-1": 141, "symmetry": "Eu", "relative_intensity": null, "raman_active": false, "kinetic_energy": "Ca 100%"}, {"frequency_cm-1": 145, "symmetry": "A2u", "relative_intensity": null, "raman_active": false, "kinetic_energy": "Ca 100%"}, {"frequency_cm-1": 182, "symmetry": "T1u", "relative_intensity": 20, "raman_active": false, "kinetic_energy": "Ca 67%, Li 16%"}, {"frequency_cm-1": 211, "symmetry": "T2u", "relative_intensity": null, "raman_active": false, "kinetic_energy": "Ca 75%"}, {"frequency_cm-1": 219, "symmetry": "T1g", "relative_intensity": null, "raman_active": false, "kinetic_energy": "N 100%", "motion": "turns BN₂ groups"}, {"frequency_cm-1": 244, "symmetry": "T1u", "relative_intensity": 71, "raman_active": false, "kinetic_energy": "Ca 50%, N 35%"}, {"frequency_cm-1": 274, "symmetry": "T2u", "relative_intensity": null, "raman_active": false, "kinetic_energy": "N 58%, Ca 24%, B 18%", "motion": "shifts BN₂ groups"}, {"frequency_cm-1": 281, "symmetry": "T1u", "relative_intensity": 4, "raman_active": false, "kinetic_energy": "N 61%, B 25%", "motion": "shifts BN₂ groups"}, {"frequency_cm-1": 369, "symmetry": "T2g", "relative_intensity": null, "raman_active": true, "kinetic_energy": "N 100%", "motion": "turns BN₂ groups"}, {"frequency_cm-1": 381, "symmetry": "T1u", "relative_intensity": 22, "raman_active": false, "kinetic_energy": "Li 76%"}, {"frequency_cm-1": 596, "symmetry": "T1u", "relative_intensity": 8, "raman_active": false, "kinetic_energy": "B 73%, N 27%", "motion": "bends BN₂ groups"}, {"frequency_cm-1": 609, "symmetry": "T2u", "relative_intensity": null, "raman_active": false, "kinetic_energy": "B 71%, N 28%", "motion": "bends BN₂ groups"}, {"frequency_cm-1": 1081, "symmetry": "Eg", "relative_intensity": null, "raman_active": true, "kinetic_energy": "N 100%", "motion": "stretches B–N symmetrically"}, {"frequency_cm-1": 1096, "symmetry": "A1g", "relative_intensity": null, "raman_active": true, "kinetic_energy": "N 100%", "motion": "stretches B–N symmetrically"}, {"frequency_cm-1": 1762, "symmetry": "T1u", "relative_intensity": 100, "raman_active": false, "kinetic_energy": "B 71%, N 28%", "motion": "stretches B–N antisymmetrically"}]}, "structure": {"cell": {"a": 7.085}, "sites": [["Li", "2a", 0, 0, 0], ["Ca", "8c", 0.25, 0.25, 0.25], ["B", "6b", 0, 0.5, 0.5], ["N", "12e", 0.312, 0, 0]], "relaxed_in": "r²SCAN", "starting_structure": "a measured one from the Crystallography Open Database"}, "ground_state": {"method": "r²SCAN", "program": "dft", "energy_above_hull_meV_per_atom": 0, "magnetic_order": "none"}, "notes_on_the_results": {"notes": ["By symmetry, the optical modes are A1g + Eg + T2g, seen in Raman spectra alone; 6T1u, seen in infrared spectra alone; and A2u + Eu + T1g + 3T2u, seen in neither.", "The Born charges, as means over directions and each element's atoms, are 1.31 for Li, 2.40 for Ca, 0.75 for B and −2.19 for N. A line's dipole needn't follow from the mean Born charges, since their principal values run from −0.32 to 2.88 for B and from −2.83 to −1.87 for N. A flat surface's strongest phonon polariton, at which the permittivity is −1, lies at 1789 cm⁻¹."]}, "run_times": {"this_property": ["r²SCAN DFPT Γ-point phonons, permittivity and Born charges with their ground state (14 atoms, 4×4×4 k-mesh, further k-points of its own for the field's response): 49 s on 4 vCPUs (Intel Xeon 6975P-C)."]}}